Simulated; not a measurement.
{"formula": "Y2CoPdAl4", "space_group": "Amm2", "property": "electric field gradients and quadrupole couplings", "method": {"name": "r²SCAN", "program": "our DFT code", "known_error": "In our tests on 74 crystals, 83 quadrupole couplings of various elements lay typically 10% from the measured ones, and within 25% four times in five, though small ones can be far off."}, "notes": ["The gradients are for atoms at rest. Vzz is the tensor's principal value of largest size. A coupling is the size of eQVzz/h, for the isotope's tabulated quadrupole moment Q (Stone, IAEA, INDC(NDS)-0833, 2021). A site's number counts its element's sites in the structure's order.", "The gradient at Pd is what is left of large parts that cancel. In our repeats of gradients over 0.3 × 10²¹ V/m² that passed our other checks, our DFT code's and VASP's sizes differed by over a quarter at 3 of 36 sites of Pd and 12 of 55 of Pt.", "The remaining notes are on the crystal's structure and ground state.", "r²SCAN puts the magnetic metals Cr, Fe and Co too low in energy beside many of their compounds, so one that has been made can seem unstable, most of all where that element is among its competing phases."], "caution": "Some of these results are doubtful; see the notes after them.", "values": {"sites": {"Y1": {"Vzz_1e21_V_per_m2": -8.88, "asymmetry": 0.72}, "Y2": {"Vzz_1e21_V_per_m2": -7.12, "asymmetry": 0.69}, "Co": {"Vzz_1e21_V_per_m2": -2.22, "asymmetry": 0.49, "isotope": "59Co", "quadrupole_coupling_size_MHz": 22.6, "highest_NQR_line_MHz": 4.72}, "Pd": {"Vzz_1e21_V_per_m2": 2.32, "asymmetry": 0.29, "isotope": "105Pd", "quadrupole_coupling_size_MHz": 37.0, "highest_NQR_line_MHz": 10.9}, "Al1": {"Vzz_1e21_V_per_m2": 2.56, "asymmetry": 0.23, "Vzz_axis": "along c", "isotope": "27Al", "quadrupole_coupling_size_MHz": 9.07, "highest_NQR_line_MHz": 2.69}, "Al2": {"Vzz_1e21_V_per_m2": 2.02, "asymmetry": 0.62, "Vzz_axis": "at 67° to its shortest bond (to Co)", "isotope": "27Al", "quadrupole_coupling_size_MHz": 7.15, "highest_NQR_line_MHz": 2.01}}}, "structure": {"cell": {"a": 7.005, "b": 4.105, "c": 10.279}, "sites": [["Y", "2a", 0, 0, 0], ["Y", "2b", 0.5, 0, 0.1206], ["Co", "2a", 0, 0, 0.2715], ["Pd", "2b", 0.5, 0, 0.8425], ["Al", "4c", 0.1856, 0, 0.7174], ["Al", "4c", 0.2938, 0, 0.398]], "relaxed_in": "r²SCAN", "starting_structure": "a calculated one from the Open Quantum Materials Database"}, "ground_state": {"method": "r²SCAN", "program": "our DFT code", "energy_above_hull_meV_per_atom": 46, "magnetic_order": "none"}, "notes_on_the_results": {"notes": ["By Löwdin's projections, Al1's p orbital along the axis of Vzz holds 0.74 electrons, and the two across it 0.83 each on average; Al2's p orbital along the axis of Vzz holds 0.75 electrons, and the two across it 0.81 each on average. These counts move charge from anions to cations, so they compare only between sites with like neighbours, and to about 0.03 electron. In our tests an imbalance of under 0.2 electron followed the gradient poorly.", "At Y1, Y2, Co and Pd, a coarser mesh of k-points may change the gradient by up to a quarter, or by 0.04 × 10²¹ V/m² where it is small."]}, "run_times": {"this_property": ["Our DFT code, r²SCAN single point with electric field gradients, 2 runs (8 atoms): 16 s (1,344 k-points) and 27 s (2,700 k-points) on 16 vCPUs (AMD EPYC).", "Our DFT code, r²SCAN single point (8 atoms, 600 k-points): 42 s on 4 vCPUs (AMD EPYC).", "Together these used 14 vCPU-minutes."]}}